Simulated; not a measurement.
{"step": "AlH2I* → AlH2* + I*", "face": "θ-CuAl₂(101)", "about": "Part of a network of reactions for the thermal atomic layer deposition of CuAl2 on itself. The slab was cut from the crystal at rev-vdW-DF2's lattice (a = 6.044, c = 4.870 Å), and is 6.3 Å thick, with its lowest 42% of atoms held and Al and Cu outermost. In rev-vdW-DF2 its surface energy is 20% above that of the lowest face that was tried, (001), at chemical potentials midway between those of the film's equilibria with its two neighbouring solids. In rev-vdW-DF2's tests of this slab with Cl, CO and an adatom, a finer k-mesh than the energies' moved an energy of adsorption by up to 0.03 eV (2.5%), a wider cell (where the site was the same) by 0.01 eV (1.1%), and more held layers by 0.11 eV (10.4%), where the percentages are of those energies' mean size. By rev-vdW-DF2's static energies this ending would take up more Al even at the film's Al-poor limit, so a lone fragment here binds to a face that would probably be partly covered. The film is taken to be this form of the crystal, though it may grow in another, or be amorphous.", "method": "Plane-wave PAW DFT in our DFT code. rev-vdW-DF2 made the structures and vibrations, from starts that learned potentials proposed, and r²SCAN+rVV10, optB88-vdW and RPBE are single points on those structures. optB88-vdW is close kin to rev-vdW-DF2, so their agreement shows little, and RPBE has no dispersion, so it binds large fragments too weakly. A star marks what is adsorbed. Each fragment is alone in its cell on a clean face, where a film that grows is crowded and rough. Energies are electronic, with no zero-point energy unless they say so. The slab is Al48Cu24, with its lowest 30 atoms held, in a cell of 1.41 nm² by 22.5 Å, with a dipole correction. Its k-mesh is 2×2 shifted for structures and 3×3 shifted for energies, which are extrapolated from a Gaussian smearing of 0.2 eV. Each energy had a search for lower electronic states. rev-vdW-DF2's also tested for a magnet, and the other methods have spin only where it found one. Wavenumbers are with the slab held still, so by the reduced mass the stretch of a bond to one of its atoms is too low, by up to about half where that atom is much the lighter. Reactants and products are each at their lowest found, and apart, from runs that aren't among those timed here. Free molecules and solids were relaxed in rev-vdW-DF2 too, in cells and meshes of their own, and each method has one cutoff for them and the slab. Atoms count as bonded within 1.22 times the sum of their covalent radii plus 0.1 Å, and hollows of different stacking aren't told apart.", "search": "The learned potential PET-MAD began 18 scans and 40 guesses with the bonds half made, and refined the lowest, which it also tried at 24 other places. Another learned potential climbed from 32 copies of the lowest tops. DFT tried 4 of the lowest paths, and a lower one may exist. Moves between sites and conformers are taken to be faster than the step. One calculator jumped between all these structures, which is the likely cause of any warning on its trajectory's energy.", "known_errors": ["Against 15 barriers of small molecules on Ru, Rh, Ir and NiAl, derived from measurements (three are those of functionals that match molecular beams, one of them RPBE), the mean absolute error was 0.41 eV (46% of the mean size) in rev-vdW-DF2, 0.50 (55%) in r²SCAN+rVV10, 0.35 (39%) in optB88-vdW and 0.16 (18%) in RPBE. On average rev-vdW-DF2 put the 7 from the gas 0.56 eV (77%) too low, the 5 splittings on the surface 0.29 eV (31%) too low and the 3 recombinations 0.28 eV (22%) too high. In rev-vdW-DF2, 29 differences between them of over 0.2 eV (0.87 on average) were 58% off, and 86% had the right sign. So rev-vdW-DF2 missed our pass mark (0.2 eV and 25%, with differences under 50% off and 85% right in sign). RPBE met it. Trends between faces are barely tested. No measured case had a halogen, a precursor or a large ligand, or was on Mo or a silicide.", "In all 26 whole reactions that were checked against tabulated enthalpies (of metal halides, carbonyls and RuO₄), all four methods put the way from the gaseous precursor to the film too far uphill, by a mean 1.6 to 1.9 eV a molecule (47% to 57% of the mean size). Their spread doesn't show this error, and how it's shared among the steps is unknown.", "A random 162 steps were searched again on PET-MAD alone, about three times as hard and from another seed. In rev-vdW-DF2 its top was over 0.1 eV lower (about 14% of a typical barrier) in 24, and that much higher in 11. Only 10 of the lower ones were converged saddles that lead to the products, and those were at most 0.5 eV lower.", "As a test of the program alone, VASP made r²SCAN+rVV10 single points on the same structures for 1099 steps of smaller fragments without spin. Its barriers differed from our DFT code's by a mean 0.004 eV (0.6% of their mean size), and by at most 0.03."], "outcome": "The top is a saddle that was converged on DFT's forces, with a negative curvature along its mode. DFT relaxations from its two sides gave the structures before and after it. Those could stop at 0.05 eV/Å, so either may be a shelf and no true minimum.", "top_above_the_reactants_eV": {"rev-vdW-DF2": 0.04, "r²SCAN+rVV10": -0.1, "optB88-vdW": 0.04, "RPBE": 0.23, "range": "0.33 eV, 322% of their mean size (0.14 eV without RPBE)"}, "top_above_the_free_molecule_eV": {"rev-vdW-DF2": -1.57, "r²SCAN+rVV10": -1.92, "optB88-vdW": -1.54, "RPBE": -0.86, "range": "1.06 eV, 72% of their mean size (0.38 eV without RPBE)", "signs": "agree"}, "reaction_energy_eV": {"rev-vdW-DF2": -0.12, "r²SCAN+rVV10": -0.21, "optB88-vdW": -0.1, "RPBE": 0.01, "range": "0.22 eV, 200% of their mean size (0.11 eV without RPBE)", "signs": "too near zero to tell"}, "rates": {"about": "By transition-state theory, at kT/h over the highest in free energy of the top and the two sides, with no tunnelling, diffusion or count of equivalent paths. Where two fragments meet, a constant is per site, and is to be multiplied by both coverages. The adsorbate's atoms vibrate harmonically on a rigid slab, with imaginary modes and those under 50 cm⁻¹ raised to that, which understates the entropy of what is loosely bound.", "°C": [200, 300, 400], "forward": {"rev-vdW-DF2_zero_point_change_to_the_top_eV": -0.03, "rev-vdW-DF2_prefactor_over_the_top_at_300_°C_per_s": "7.2e+12", "log10_rate_constant_per_s": {"rev-vdW-DF2": [12.7, 12.8, 12.9], "r²SCAN+rVV10": [13.0, 13.1, 13.1], "optB88-vdW": [12.7, 12.8, 12.8], "RPBE": [10.7, 11.1, 11.4], "range": [2.3, 2.0, 1.7], "range_without_RPBE": [0.3, 0.3, 0.3]}}, "backward": {"rev-vdW-DF2_zero_point_change_to_the_top_eV": 0.0, "rev-vdW-DF2_prefactor_over_the_top_at_300_°C_per_s": "2.2e+12", "log10_rate_constant_per_s": {"rev-vdW-DF2": [10.6, 10.9, 11.1], "r²SCAN+rVV10": [9.9, 10.4, 10.7], "optB88-vdW": [10.8, 11.1, 11.3], "RPBE": [9.9, 10.4, 10.7], "range": [0.9, 0.7, 0.6], "range_without_RPBE": [0.9, 0.7, 0.6]}}, "from_the_gas": {"about": "Of an ideal gas that is trapped at every collision, and then either leaves or takes this step, on 15 sites a nm².", "collisions_per_site_and_s_at_10_Pa": [6500.0, 5900.0, 5400.0], "log10_chance_per_collision": {"rev-vdW-DF2": [0.0, 0.0, 0.0], "r²SCAN+rVV10": [0.0, 0.0, 0.0], "optB88-vdW": [0.0, 0.0, 0.0], "RPBE": [0.0, 0.0, 0.0], "range": [0.0, 0.0, 0.0], "range_without_RPBE": [0.0, 0.0, 0.0]}}}, "in_rev-vdW-DF2": {"apart": {"AlH2I*": "Al to 2 Al and 1 Cu; H to 1 Al (×2)", "AlH2*": "Al to 2 Al and 1 Cu; H to 1 Al", "I*": "I to 1 Al and 1 Cu"}, "along_the_path": {"before": {"eV_against_the_top_on_the_structures_mesh": -0.04, "parting_Al1–I4_Å": 2.84, "bonded": "Al to 2 Al and 1 Cu; H to 1 Al; I to 1 Al"}, "top": {"eV_against_the_top_on_the_structures_mesh": 0.0, "parting_Al1–I4_Å": 3.58, "bonded": "Al to 2 Al and 1 Cu; H to 1 Al; I to 1 Al and 1 Cu"}, "after": {"eV_against_the_top_on_the_structures_mesh": -0.01, "parting_Al1–I4_Å": 4.05, "bonded": "Al to 2 Al and 1 Cu; H to 1 Al; I to 1 Al and 1 Cu"}}, "at_the_top": {"bonds_to_the_slab_Å": {"Al1–Cu(s)": [2.3], "Al1–Al(s)": [2.81, 3.08], "H3–Al(s)": [1.84], "I4–Al(s)": [2.66], "I4–Cu(s)": [2.81]}, "own_bonds_Å": {"Al1–H2": 1.59, "Al1–H3": 1.72}, "bader_charge_e": -0.26, "bader_charges_e": {"Al1": 1.85, "H2": -0.68, "H3": -0.84, "I4": -0.59}, "work_function_eV": {"clean": 4.6, "with_it": 4.61}, "d_band_centre_of_the_bonded_atoms_when_clean_eV": -3.3, "largest_move_of_a_slab_atom_Å": 0.23, "wavenumbers_cm-1": "11 33 54 112 149 281 339 417 478 1067 1348 1873", "structure_Å": "Al1 0.00 0.00 1.70; H2 0.05 0.22 3.27; H3 -0.83 -1.45 1.32; I4 2.82 -2.15 2.17; Al(s) -0.51 -1.70 -0.48; Cu(s) 0.63 0.73 -0.39; Al(s) 2.25 -1.00 -0.16; Cu(s) 3.63 -3.28 -0.27"}}, "notes": ["No barrier was sought between the gas and its adsorbed state.", "In r²SCAN+rVV10 the top lies below the reactants or the products, so the barrier is only the rise to the higher of those."], "doubts": ["Some of these results are doubtful; see the notes after them."], "notes_on_the_results": {"doubts": ["On a rigid slab the saddle has no imaginary mode, so its lowest one is left out of the rates."]}, "run_times": ["a search for a fragment's poses with the learned potential PET-MAD (76 atoms): 318 s on 16 vCPUs (Intel Xeon).", "a search for a step's saddles with the learned potential PET-MAD (76 atoms): 579 s on 16 vCPUs (Intel Xeon).", "rev-vdW-DF2 search for a saddle and its ends in our DFT code, with the learned potential PET-MAD choosing the steps, 2 runs (76 atoms): 161 to 1,144 s each on 16 vCPUs (AMD EPYC, Intel Xeon).", "rev-vdW-DF2 relaxation of a slab in our DFT code (72 atoms): 53 s on 16 vCPUs (Intel Xeon).", "rev-vdW-DF2 single point on a slab in our DFT code, with a search for lower electronic states, 3 runs (72 to 76 atoms): 18 to 276 s each on 16 vCPUs (AMD EPYC, Intel Xeon).", "r²SCAN+rVV10 single point on a slab in our DFT code, with a search for lower electronic states, 2 runs (72 to 76 atoms): 152 to 218 s each on 16 vCPUs (Intel Xeon).", "optB88-vdW single point on a slab in our DFT code, with a search for lower electronic states, 2 runs (72 to 76 atoms): 28 to 128 s each on 16 vCPUs (AMD EPYC, Intel Xeon).", "RPBE single point on a slab in our DFT code, with a search for lower electronic states, 2 runs (72 to 76 atoms): 21 to 59 s each on 16 vCPUs (AMD EPYC, Intel Xeon).", "searches for saddles and their ends with a learned potential, and not DFT (76 atoms): 16 s on one shared H100.", "rev-vdW-DF2 force constants of an adsorbate by finite differences in our DFT code (76 atoms): 212 s on 16 vCPUs (AMD EPYC)."]}